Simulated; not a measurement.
{"series": "Guests making the same hops into vacancies of amorphous Zr₆₁Ni₃₉: hop 3, between sites of Ni", "what_changes": "the guest", "about": "These values are gathered from the members' own records, and the series may have further members that aren't given here. A pair of members is compared in the methods that have both. The methods disagree on it if two put it in opposite orders, each by more than any stated margin, and it's otherwise too close to tell if one is within that margin. Signs are counted likewise. A percentage is null where the mean size is within the margin. Agreement between methods doesn't show that they're right.", "quantities": [{"quantity": "the energy of putting the guest on that site, against both elements, in eV", "methods_and_checks": ["Plane-wave PAW DFT, on paths that a learned potential proposed, in cells of 100 to 120 atoms that learned potentials quenched. The other methods are single points on them, and PBEsol's and RPBE's are scaled to their own volumes. This missed its check. In 14 cases in glasses of metals alone, changes between guests in the main method's mean activation over the host's own atom were set against those in measured activation energies of diffusion (Hahn et al., 1987; Dörner and Mehrer, 1991; Sharma et al., 1994; Faupel et al., 2003). They were off by a mean of 0.28 eV, or 99% of their measured size, and 3 of the 6 over 0.3 eV had the right sign. No barrier, binding, substitution energy or vacancy's energy was checked by itself. Sites differ, and one guest's barriers in one host scatter by a median 60% of their mean."], "members": [{"member": "Al", "r²SCAN": -0.11, "PBEsol": 0.01, "RPBE": -0.04}, {"member": "Cu", "r²SCAN": 0.47, "PBEsol": 0.52, "RPBE": 0.51}, {"member": "Sb", "r²SCAN": -0.73, "PBEsol": -0.65, "RPBE": -0.5}, {"member": "Au", "r²SCAN": -0.4, "PBEsol": -0.34, "RPBE": -0.27}], "agreement": {"margin": 0.05, "all methods": {"on_each_member's_sign": {"agree": 3, "disagree": 0, "too_close_to_tell": 1}, "on_each_pair's_order": {"agree": 6, "disagree": 0}}, "PBEsol against r²SCAN": {"on_each_member's_sign": {"agree": 3, "disagree": 0, "too_close_to_tell": 1}, "on_each_pair's_order": {"agree": 6, "disagree": 0}, "mean_difference": 0.0775, "mean_absolute_difference_as_percent_of_the_mean_size": 18.1, "mean_absolute_difference_in_changes_between_members_as_percent_of_their_mean_size": 5.9}, "RPBE against r²SCAN": {"on_each_member's_sign": {"agree": 3, "disagree": 0, "too_close_to_tell": 1}, "on_each_pair's_order": {"agree": 6, "disagree": 0}, "mean_difference": 0.118, "mean_absolute_difference_as_percent_of_the_mean_size": 27.5, "mean_absolute_difference_in_changes_between_members_as_percent_of_their_mean_size": 16.2}}}, {"quantity": "the guest's binding to the vacancy, positive where they attract, in eV", "methods_and_checks": ["Plane-wave PAW DFT, on paths that a learned potential proposed, in cells of 100 to 120 atoms that learned potentials quenched. The other methods are single points on them, and PBEsol's and RPBE's are scaled to their own volumes. This missed its check. In 14 cases in glasses of metals alone, changes between guests in the main method's mean activation over the host's own atom were set against those in measured activation energies of diffusion (Hahn et al., 1987; Dörner and Mehrer, 1991; Sharma et al., 1994; Faupel et al., 2003). They were off by a mean of 0.28 eV, or 99% of their measured size, and 3 of the 6 over 0.3 eV had the right sign. No barrier, binding, substitution energy or vacancy's energy was checked by itself. Sites differ, and one guest's barriers in one host scatter by a median 60% of their mean."], "members": [{"member": "Al", "r²SCAN": -0.25, "PBEsol": -0.23, "RPBE": -0.18}, {"member": "Cu", "r²SCAN": -0.09, "PBEsol": -0.08, "RPBE": -0.07}, {"member": "Sb", "note": "Its record lists a doubt.", "r²SCAN": 0.0, "PBEsol": -0.07, "RPBE": 0.01}, {"member": "Au", "note": "The pair falls from its start with hardly any barrier, so that is no resting place."}], "agreement": {"margin": 0.05, "all methods": {"on_each_member's_sign": {"agree": 2, "disagree": 0, "too_close_to_tell": 1}, "on_each_pair's_order": {"agree": 2, "disagree": 0, "too_close_to_tell": 1}}, "PBEsol against r²SCAN": {"on_each_member's_sign": {"agree": 2, "disagree": 0, "too_close_to_tell": 1}, "on_each_pair's_order": {"agree": 2, "disagree": 0, "too_close_to_tell": 1}, "mean_difference": -0.0133, "mean_absolute_difference_as_percent_of_the_mean_size": 29.4, "mean_absolute_difference_in_changes_between_members_as_percent_of_their_mean_size": 36.0}, "RPBE against r²SCAN": {"on_each_member's_sign": {"agree": 2, "disagree": 0, "too_close_to_tell": 1}, "on_each_pair's_order": {"agree": 3, "disagree": 0}, "mean_difference": 0.0333, "mean_absolute_difference_as_percent_of_the_mean_size": 29.4, "mean_absolute_difference_in_changes_between_members_as_percent_of_their_mean_size": 24.0}}}, {"quantity": "the hop's barrier, in eV", "methods_and_checks": ["Plane-wave PAW DFT, on paths that a learned potential proposed, in cells of 100 to 120 atoms that learned potentials quenched. The other methods are single points on them, and PBEsol's and RPBE's are scaled to their own volumes. This missed its check. In 14 cases in glasses of metals alone, changes between guests in the main method's mean activation over the host's own atom were set against those in measured activation energies of diffusion (Hahn et al., 1987; Dörner and Mehrer, 1991; Sharma et al., 1994; Faupel et al., 2003). They were off by a mean of 0.28 eV, or 99% of their measured size, and 3 of the 6 over 0.3 eV had the right sign. No barrier, binding, substitution energy or vacancy's energy was checked by itself. Sites differ, and one guest's barriers in one host scatter by a median 60% of their mean."], "members": [{"member": "Al", "r²SCAN": 0.22, "PBEsol": 0.21, "RPBE": 0.19}, {"member": "Cu", "r²SCAN": 0.23, "PBEsol": 0.15, "RPBE": 0.1}, {"member": "Sb", "note": "Its record lists a doubt.", "r²SCAN": 0.24, "PBEsol": 0.12, "RPBE": 0.19}, {"member": "Au", "note": "The guest hardly rests at its start, as its path rises by under 0.05 eV, on the band or in the single points."}], "agreement": {"margin": 0.05, "all methods": {"on_each_member's_sign": {"agree": 3, "disagree": 0}, "on_each_pair's_order": {"agree": 0, "disagree": 0, "too_close_to_tell": 3}}, "PBEsol against r²SCAN": {"on_each_member's_sign": {"agree": 3, "disagree": 0}, "on_each_pair's_order": {"agree": 0, "disagree": 0, "too_close_to_tell": 3}, "mean_difference": -0.07, "mean_absolute_difference_as_percent_of_the_mean_size": 30.4, "mean_absolute_difference_in_changes_between_members_as_percent_of_their_mean_size": null}, "RPBE against r²SCAN": {"on_each_member's_sign": {"agree": 3, "disagree": 0}, "on_each_pair's_order": {"agree": 0, "disagree": 0, "too_close_to_tell": 3}, "mean_difference": -0.07, "mean_absolute_difference_as_percent_of_the_mean_size": 30.4, "mean_absolute_difference_in_changes_between_members_as_percent_of_their_mean_size": null}}}, {"quantity": "the energy of forming the vacancy beside the guest and making the hop, over that for the host's own atom, in eV", "methods_and_checks": ["Plane-wave PAW DFT, on paths that a learned potential proposed, in cells of 100 to 120 atoms that learned potentials quenched. The other methods are single points on them, and PBEsol's and RPBE's are scaled to their own volumes. This missed its check. In 14 cases in glasses of metals alone, changes between guests in the main method's mean activation over the host's own atom were set against those in measured activation energies of diffusion (Hahn et al., 1987; Dörner and Mehrer, 1991; Sharma et al., 1994; Faupel et al., 2003). They were off by a mean of 0.28 eV, or 99% of their measured size, and 3 of the 6 over 0.3 eV had the right sign. No barrier, binding, substitution energy or vacancy's energy was checked by itself. Sites differ, and one guest's barriers in one host scatter by a median 60% of their mean."], "members": [{"member": "Al", "r²SCAN": 0.1, "PBEsol": 0.1, "RPBE": 0.09}, {"member": "Cu", "r²SCAN": -0.06, "PBEsol": -0.1, "RPBE": -0.1}, {"member": "Sb", "note": "Its record lists a doubt.", "r²SCAN": -0.13, "PBEsol": -0.15, "RPBE": -0.1}, {"member": "Au", "note": "The guest hardly rests at its start, as its path rises by under 0.05 eV, on the band or in the single points."}], "agreement": {"margin": 0.05, "all methods": {"on_each_member's_sign": {"agree": 3, "disagree": 0}, "on_each_pair's_order": {"agree": 2, "disagree": 0, "too_close_to_tell": 1}}, "PBEsol against r²SCAN": {"on_each_member's_sign": {"agree": 3, "disagree": 0}, "on_each_pair's_order": {"agree": 2, "disagree": 0, "too_close_to_tell": 1}, "mean_difference": -0.02, "mean_absolute_difference_as_percent_of_the_mean_size": 20.7, "mean_absolute_difference_in_changes_between_members_as_percent_of_their_mean_size": 17.4}, "RPBE against r²SCAN": {"on_each_member's_sign": {"agree": 3, "disagree": 0}, "on_each_pair's_order": {"agree": 2, "disagree": 0, "too_close_to_tell": 1}, "mean_difference": -0.00667, "mean_absolute_difference_as_percent_of_the_mean_size": 27.6, "mean_absolute_difference_in_changes_between_members_as_percent_of_their_mean_size": 30.4}}}]}